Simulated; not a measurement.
{"formula": "Li2PaF7", "space_group": "C2/c", "property": "relaxed structure and formation energy", "method": {"name": "r²SCAN", "program": "dft", "known_error": "On compounds of Pa to Cm in our tests, with or without rVV10, it missed over 50 measured formation enthalpies by 0.07 to 0.08 eV per atom and 147 volumes by 2.2% on average. Its competing phases and elements may have used any of our builds. Put on one zero, their energies agreed within 0.13 meV per atom in nine of ten, but about one magnetic run in fifty ended in another state."}, "notes": ["The values with spin–orbit coupling rest on a further run, with no atom moved. All the others leave it out. With Pa to Cm we haven't tested the coupling's effect on the formation energy against measurement, and it can differ much between functionals and between programs.", "The hull is built from a list of measured and predicted phases of these elements, in the same method. Most of those were relaxed by a learned potential and then loosely by DFT, which in a few left the potential's cell as it was.", "In our tests the cohesive energies of Th to Cm missed by up to 1 eV per atom.", "A label such as F1 counts that element's sites, in the structure's order.", "The formation energy is relative to bcc Li, tetragonal Pa and F₂ molecules.", "Our list of phases has no other structure of this formula, so none was compared.", "Few compounds of Pa have been made, so a missing competing phase is likelier than usual.", "Protactinium has no stable isotope, so this crystal is radioactive.", "Where empty 5f levels set the gap, that in r²SCAN can be far narrower than a hybrid functional's, and we haven't tested it against measurement.", "With spin–orbit coupling a gap in r²SCAN is usually too narrow, so it needn't be nearer the real one than the gap without."], "values": {"formation_energy_eV_per_atom": -3.695, "energy_above_hull_meV_per_atom": 10, "cohesive_energy_eV_per_atom": 5.26, "band_gap_eV": 4.7, "gap_is_direct": true, "least_direct_gap_eV": 4.7, "density_g_per_cm3": 5.32, "volume_Å3_per_atom": 11.8, "magnetic_order": "none", "formation_energy_with_spin_orbit_eV_per_atom": -3.708, "band_gap_with_spin_orbit_eV": 4.39, "least_direct_gap_with_spin_orbit_eV": 4.39, "dimensions_of_bonding": 3, "is_polar": false, "nearest_neighbours_Å": {"Li–F": 1.97, "Pa–F": 2.14}, "neighbours": {"Li": "6 F at 1.97 to 2.19 Å", "Pa": "9 F (7 at 2.14 to 2.21 and 2 at 2.82 Å)", "F1": "1 Pa at 2.14 Å and 2 Li at 2.19 Å", "F2": "1 Li at 2.04 Å and 2 Pa at 2.17 and 2.82 Å", "F3": "2 Li at 1.97 and 2.07 Å and 1 Pa at 2.17 Å", "F4": "2 Li at 2.01 and 2.10 Å and 1 Pa at 2.21 Å"}, "shortest_distances_of_other_pairs_Å": {"Li–Li": 3.14, "Li–Pa": 3.52}, "lowest_mixture_of_other_formulas": [{"formula": "LiPaF6", "space_group": "R-3", "share_of_atoms": 0.8, "formation_energy_eV_per_atom": -3.839, "structure_is_from": "OQMD"}, {"formula": "LiF", "space_group": "Fm-3m", "share_of_atoms": 0.2, "formation_energy_eV_per_atom": -3.171, "structure_is_from": "the Materials Project"}], "energy_above_that_mixture_meV_per_atom": 10}, "structure": {"cell": {"a": 11.803, "b": 5.819, "c": 7.994, "beta": 120.7}, "sites": [["Li", "8f", 0.1893, 0.1268, 0.297], ["Pa", "4e", 0, 0.6373, 0.25], ["F", "4e", 0, 0.0048, 0.25], ["F", "8f", 0.0614, 0.3041, 0.0527], ["F", "8f", 0.1575, 0.3945, 0.4177], ["F", "8f", 0.1799, 0.2318, 0.7625]], "relaxed_in": "r²SCAN", "before_relaxation": {"source": "a guess, made by putting other elements into another crystal's structure, and relaxing or resizing it with learned potentials", "space_group": "C2/c", "cell": {"a": 12.249, "b": 5.918, "c": 8.113, "beta": 125.74}, "sites": [["Li", "8f", 0.1763, 0.1181, 0.3002], ["Pa", "4e", 0, 0.639, 0.25], ["F", "4e", 0, 0.0052, 0.25], ["F", "8f", 0.0667, 0.3035, 0.0592], ["F", "8f", 0.1534, 0.3845, 0.4285], ["F", "8f", 0.1777, 0.2368, 0.7795]]}}, "notes_on_the_results": {"notes": ["DFT reaches this structure both by itself and after a learned potential has taken the relaxation's first steps. No distortion of lower symmetry was looked for, except any that an order of spins or orbitals brings, so the crystal may be unstable against one.", "Through its 6 F, Li shares edges with 1 Li and 2 Pa, and corners with 3 Li (Li–F–Li 116 to 142°) and 3 Pa. Through its 9 F, Pa shares edges with 4 Li and 2 Pa, and corners with 6 Li.", "No moments survive from a start with parallel spins.", "The band gap is direct, at a point near k = (0.31, 0, 0.29). The conduction bands are as low at a point near k = (0.04, 0, −0.36), to within 0.01 eV. Here k is in the reciprocal axes of the conventional cell."]}, "run_times": {"relaxation_and_ground_state": ["The learned potential PET-MAD, first guess at the structure, which DFT may not use (20 atoms): 17 s on 4 vCPUs (AMD EPYC).", "r²SCAN single point, 3 runs (20 atoms): from 22 s (45 k-points, spin-polarised) to 29 s (30 k-points) on 4 vCPUs (Intel Xeon), summing to 80 s.", "r²SCAN single point (20 atoms, 192 k-points): 12 s on 16 vCPUs (Intel Xeon).", "r²SCAN relaxation, 2 runs (20 atoms): 8 s (45 k-points, 8 steps) and 9 s (30 k-points, 7 steps) on 16 vCPUs (Intel Xeon).", "r²SCAN single point with band energies, 2 runs (20 atoms, 45 k-points): 6 s (bands at 55 k-points) and 11 s (bands at 92 k-points) on 16 vCPUs (Intel Xeon).", "r²SCAN single point with band energies (20 atoms, 45 k-points, bands at 27 k-points): 48 s on 4 vCPUs (Intel Xeon).", "r²SCAN+SOC single point with band energies, 2 runs (20 atoms, 30 k-points): 6 s (bands at 15 k-points) and 24 s (with a search for the band edges over many further k-points) on 16 vCPUs.", "Together these used 30 vCPU-minutes."]}}